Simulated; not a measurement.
{"material": "amorphous Sb₁₅S₈₅", "family": "selector and phase-change alloys", "design": {"base": "S", "second": "Sb", "second_percent": 15, "third": null, "third_percent": 0, "fourth": null, "fourth_percent": 0}, "nominal_atomic_percent": {"S": 85.0, "Sb": 15.0}, "method": "One cell of this glass. A learned potential (a NEP) made a melt of about 100 atoms at 1400 K. The DFT code then cooled it on r²SCAN+rVV10's own forces, from 1200 to 300 K at 14 K/ps under 0.3 GPa, at Γ, with large-core PAW datasets, a cutoff of 300 eV, a smearing of 0.15 eV, steps of 7 fs and a loose convergence of the electrons. It then relaxed the atoms and the volume at 0 K, with its usual datasets. One cell's values scatter about the glass's. The load was chosen to bring six trial glasses near their measured densities when a learned potential cooled them. So fast a quench leaves more disorder than a real glass has, and the composition may really crystallise or unmix. The DFT code calculated the cells in r²SCAN+rVV10 at Γ, without spin. A cell counts as relaxed if no force is over 0.15 eV/Å. A learned potential proposes how the ions follow a strain or a field, and directions in which it slides are pinned. That can leave one cell's modulus a fifth too high. The moduli are Voigt's averages, an upper bound. Neighbours are counted within 0.4 Å of the sum of their covalent radii but not across four-membered rings, and their means are over the atoms. The mean bond length averages each kind of bond's median. The formation energy is from the elements' crystals, in the same build and at the same cutoff but on their own k-meshes, with no correction. The electrons' responses are plain r²SCAN's. ε∞ and the Born charges are by perturbation theory, on a shifted 2×2×2 mesh. The spectrum is the DFT code's, of independent electrons on a 2×2×2 mesh, with the empty bands raised by HSE06's shift. Tauc's line is fitted where α is 100,000 to 400,000 per cm. The index is at 1550 nm, from that spectrum alone. The index leaves out the defects' absorption, below the Tauc gap or under 0.25 eV in r²SCAN. From that cut up to the foot of the range of Tauc's fit, or to 0.2 eV above the cut if that is higher, ε₂ is capped by a curve of Tauc's form, (1 − cut/E)², which is scaled to meet the spectrum there, so that ε₂ falls to zero with no step. That shape is a choice. The cut, and the share of ε₂ that the cap keeps, are the whole glass's. A nearly gapless cell's index can be a fifth from the others'.", "check_against_measurements": "None of these values has been checked against measurements.", "atoms_in_the_cell": {"S": 88, "Sb": 16}, "density_g_per_cm3": 2.73, "youngs_modulus_gpa": null, "mean_coordination": 2.154, "mean_bond_length_angstrom": 2.236, "formation_energy_ev_per_atom": -0.026, "static_dielectric_constant": 6.879, "refractive_index": 2.256, "tauc_gap_ev": 2.235, "bulk_modulus_gpa": null, "shear_modulus_gpa": null, "electronic_dielectric_constant": 5.386, "hse06_gap_between_levels_at_gamma_ev": 2.208, "failures": [], "structure_relaxed_by_dft": {"cubic_cell_side_angstrom": 14.262, "positions_angstrom": {"S": [[11.979, 11.702, 10.992], [2.113, 11.957, 12.013], [0.985, 4.065, 4.883], [7.958, 12.682, 7.8], [0.002, 7.231, 9.715], [5.168, 11.466, 7.092], [1.68, 3.916, 10.448], [8.928, 9.494, 10.53], [7.753, 3.892, 4.624], [9.935, 3.521, 8.588], [5.8, 1.134, 6.202], [12.148, 11.584, 0.435], [4.966, 12.444, 2.023], [5.127, 2.159, 10.634], [7.608, 6.987, 3.992], [12.613, 5.343, 12.174], [10.657, 4.811, 2.221], [2.459, 9.535, 9.537], [10.573, 8.164, 5.482], [1.98, 13.223, 8.263], [4.595, 3.613, 3.478], [4.122, 10.58, 1.898], [2.539, 4.732, 8.796], [2.649, 6.58, 3.38], [13.026, 13.187, 7.486], [1.769, 13.185, 1.816], [4.288, 1.244, 7.599], [12.399, 8.655, 4.858], [10.43, 13.893, 5.142], [13.211, 6.706, 13.587], [9.943, 5.162, 7.366], [5.638, 11.389, 5.077], [3.035, 5.015, 0.318], [9.74, 0.713, 0.842], [13.38, 4.252, 7.905], [8.351, 5.974, 0.218], [5.79, 12.874, 12.919], [6.547, 0.389, 13.579], [7.55, 7.233, 6.029], [6.883, 3.108, 10.253], [8.393, 2.189, 11.4], [5.374, 1.121, 0.849], [3.641, 1.78, 14.214], [13.401, 9.521, 6.621], [10.245, 11.144, 3.219], [11.976, 1.98, 11.459], [5.255, 9.875, 11.911], [7.478, 6.427, 9.442], [11.555, 12.365, 4.185], [6.54, 2.972, 3.247], [7.756, 4.088, 14.063], [7.023, 12.25, 1.991], [12.31, 13.505, 13.862], [4.046, 3.647, 13.431], [12.338, 7.516, 9.117], [1.36, 1.961, 9.747], [12.183, 3.623, 2.979], [1.102, 5.213, 3.176], [1.62, 11.681, 5.245], [5.005, 0.509, 9.396], [7.63, 8.943, 3.237], [11.523, 7.425, 0.291], [9.158, 3.699, 12.481], [1.772, 2.152, 4.749], [9.12, 1.962, 7.49], [14.05, 10.842, 0.493], [7.586, 7.351, 13.137], [11.863, 0.523, 1.084], [12.201, 9.424, 8.184], [0.574, 2.467, 13.279], [6.808, 10.909, 8.154], [11.542, 3.041, 4.839], [9.236, 12.042, 13.24], [4.254, 6.373, 11.334], [4.609, 6.502, 7.552], [5.683, 7.962, 6.575], [0.625, 11.525, 2.24], [9.295, 1.585, 2.6], [2.664, 13.099, 6.152], [1.82, 8.428, 13.201], [0.606, 0.614, 2.037], [0.263, 0.935, 4.037], [9.865, 12.004, 8.018], [2.394, 9.765, 5.508], [0.321, 12.107, 8.352], [11.408, 6.748, 2.225], [8.838, 0.086, 4.011], [12.281, 0.267, 8.848]], "Sb": [[14.232, 0.902, 11.472], [8.967, 10.098, 5.04], [4.211, 8.006, 13.173], [9.078, 7.111, 11.109], [10.526, 10.186, 12.276], [3.847, 11.366, 10.43], [4.6, 5.67, 2.141], [10.415, 13.326, 10.038], [7.125, 11.068, 14.042], [12.066, 5.127, 6.056], [7.018, 3.159, 6.909], [4.442, 9.425, 4.095], [0.913, 9.853, 11.432], [12.512, 3.23, 13.497], [0.779, 6.024, 7.641], [5.361, 7.732, 9.647]]}}, "notes_on_the_results": {"why_null": "Values of youngs_modulus_gpa, bulk_modulus_gpa and shear_modulus_gpa that aren't known to be sound are left out."}, "run_times": ["melt and quench on a learned NEP in LAMMPS, and an anneal on PET-MAD-S 1.6, of which only 4 hot melts are used here, 6 runs (97 to 104 atoms): 1,121 to 1,976 s each on 4 vCPUs (AMD EPYC).", "r²SCAN+rVV10 dynamics in the DFT code, for one of a quench's four stages, 16 runs (97 to 104 atoms): 241 to 417 s each on one H100.", "r²SCAN+rVV10 relaxation, 4 runs (97 to 104 atoms): 73 to 265 s each on 8 vCPUs (AMD EPYC, Intel Xeon).", "r²SCAN optical spectrum and HSE06 levels in the DFT code, 4 runs (97 to 104 atoms): 73 to 302 s each on 16 vCPUs (AMD EPYC, Intel Xeon).", "r²SCAN+rVV10 elastic constants in the DFT code, with the ions' moves proposed by the learned potential PET-MAD-S 1.6, 4 runs (97 to 104 atoms): 216 to 280 s each on 16 vCPUs (AMD EPYC, Intel Xeon).", "r²SCAN response to a field in the DFT code, 4 runs (97 to 104 atoms): 14 to 16 s each on one H100.", "r²SCAN+rVV10 force constants in the DFT code, along moves proposed by the learned potential PET-MAD-S 1.6, 4 runs (97 to 104 atoms): 148 to 380 s each on 16 vCPUs (Intel Xeon)."]}